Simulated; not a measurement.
{"material": "amorphous Si₆₀Y₂₉Al₁₁ oxide", "family": "silicate glasses and oxynitrides", "design": {"base": "Si", "second": "Al", "second_percent": 11, "third": "Y", "third_percent": 29, "fourth": null, "fourth_percent": 0, "nitrogen": 0}, "nominal_atomic_percent": {"Al": 3.93, "O": 64.29, "Si": 21.43, "Y": 10.36}, "method": "One cell of this glass, which learned potentials quenched from the melt and DFT then relaxed. One cell's values scatter about the glass's. Springs kept the hot anions from pairing. So fast a quench leaves more disorder than a real glass has, and the composition may really crystallise or unmix. VASP then calculated the cells in r²SCAN+rVV10 at one k-point, without spin. A cell counts as relaxed if no force is over 0.15 eV/Å. A learned potential proposes how the ions follow a strain or a field, and directions in which it slides are pinned. That can leave one cell's modulus a fifth too high. The moduli are Voigt's averages, an upper bound. Neighbours are counted within 1.32 times the cation's usual distance to its three nearest anions, and their means are over the cations. The mean bond length averages each kind of bond's median. The formation energy is from the elements' crystals and molecules, whose runs had their own cutoff and k-meshes, with no correction. The electrons' responses are plain r²SCAN's. The spectrum is of independent electrons on a finer mesh, with the empty bands raised by HSE06's shift. Tauc's line is fitted where α is 30,000 to 200,000 per cm, and no gap is given where it ends well below the cells' lowest transitions. The index is at 633 nm, from ε∞ in a finite field, with that spectrum's dispersion.", "check_against_measurements": {"summary": "Against measurements on dense films and bulk glasses of oxides and oxynitrides, this method's mean error, and its root-mean-square error in a change, were: density 1% low and 5% (45 cases); Young's modulus 18% low and 21% (29 cases); index 1% high and 3% (34 cases); dielectric constant κ 3% low and 37% (76 cases); Tauc gap 13% low and 23% (31 cases, and 1 with no value). Over amorphous materials of all sorts, they were 1% high and 2% for 50 bond lengths, and 1% high and 13% for 53 coordination numbers. No formation energy or thermal conductivity was compared.", "properties": {"density": {"bar": "met", "least_change_taken_as_resolved": "12%"}, "Young's modulus": {"bar": "missed, with an error in a change of 21% (23% among films), against a bar of 11% and 64% for predicting no change", "least_change_taken_as_resolved": "26%"}, "refractive index": {"bar": "missed, with an error in a change of 4.1% among films, against a bar of 3.5% and 19% for predicting no change", "least_change_taken_as_resolved": "7%"}, "dielectric constant κ": {"bar": "missed, with an error in a change of 37% (45% among films), against a bar of 15% and 90% for predicting no change", "least_change_taken_as_resolved": "57%"}, "Tauc gap": {"bar": "missed, with an error in a change of 23%, against a bar of 9% and 39% for predicting no change", "least_change_taken_as_resolved": "26%"}, "mean bond length": {"bar": "missed, with an error in a change of 2.7% among films, against a bar of 2% and 22% for predicting no change", "least_change_taken_as_resolved": "4%"}, "mean coordination number": {"bar": "missed, with an error in a change of 13% (15% among films), against a bar of 10% and 69% for predicting no change", "least_change_taken_as_resolved": "17%"}}}, "atoms_in_the_cell": {"Al": 4, "O": 63, "Si": 21, "Y": 10}, "density_g_per_cm3": 3.437, "youngs_modulus_gpa": 91.566, "mean_coordination": 4.714, "mean_bond_length_angstrom": 1.916, "formation_energy_ev_per_atom": -3.264, "static_dielectric_constant": 9.257, "refractive_index": 1.683, "tauc_gap_ev": 6.531, "bulk_modulus_gpa": 68.749, "shear_modulus_gpa": 35.824, "electronic_dielectric_constant": 2.786, "hse06_gap_between_levels_at_gamma_ev": 6.038, "failures": [], "structure_from_the_learned_potential": {"cubic_cell_side_angstrom": 10.804, "positions_angstrom": {"Al": [[1.596, 9.862, 1.777], [6.575, 5.241, 1.266], [6.359, 4.494, 3.978], [5.504, 8.716, 0.594]], "O": [[4.801, 7.431, 1.563], [8.135, 8.86, 2.652], [0.406, 7.737, 10.08], [4.877, 3.056, 9.563], [6.73, 9.115, 5.132], [0.366, 0.538, 9.256], [4.659, 0.721, 8.562], [4.14, 7.122, 6.763], [10.49, 3.092, 4.074], [6.433, 4.997, 8.35], [7.953, 0.591, 4.51], [5.558, 3.207, 4.803], [9.262, 9.32, 10.04], [5.348, 0.389, 4.093], [3.166, 7.161, 10.077], [1.944, 5.075, 10.441], [9.116, 2.175, 2.086], [2.23, 9.502, 0.219], [1.862, 0.665, 2.535], [0.412, 4.987, 5.904], [3.604, 4.855, 5.367], [5.589, 9.86, 1.959], [5.41, 5.319, 10.747], [3.443, 9.532, 5.77], [3.868, 5.167, 8.6], [8.428, 3.392, 7.93], [4.193, 1.377, 1.839], [6.348, 0.532, 6.601], [2.536, 3.426, 2.188], [10.59, 7.567, 6.89], [10.669, 0.008, 4.464], [3.98, 7.272, 4.203], [1.072, 10.691, 6.623], [5.41, 4.806, 2.524], [0.004, 3.004, 9.727], [2.848, 2.446, 4.879], [2.013, 1.725, 0.254], [9.269, 7.021, 4.089], [1.72, 7.118, 5.308], [9.43, 10.005, 6.907], [2.073, 8.923, 3.234], [2.726, 8.938, 8.31], [10.21, 4.622, 2.033], [6.002, 6.02, 4.966], [4.601, 9.385, 10.131], [4.332, 2.833, 7.034], [8.442, 5.619, 6.778], [7.011, 8.305, 10.701], [8.109, 4.03, 3.857], [2.059, 6.205, 2.88], [10.686, 9.604, 1.428], [7.563, 3.858, 0.968], [7.166, 10.409, 8.927], [1.627, 6.184, 7.929], [8.094, 1.523, 10.556], [6.754, 1.425, 2.016], [7.423, 6.446, 2.257], [9.947, 1.726, 6.542], [5.285, 9.165, 7.631], [9.69, 7.23, 1.24], [2.414, 2.197, 8.627], [7.88, 7.97, 8.176], [8.832, 5.478, 9.523]], "Si": [[4.131, 3.229, 5.506], [2.569, 5.899, 9.197], [8.769, 7.348, 2.614], [7.771, 2.282, 1.071], [4.019, 2.191, 8.474], [8.056, 4.969, 8.229], [7.752, 8.91, 9.427], [0.836, 6.422, 6.514], [5.217, 4.628, 9.297], [5.448, 0.59, 2.464], [6.625, 10.755, 5.106], [2.359, 7.461, 3.864], [3.156, 8.793, 9.935], [9.431, 3.567, 2.934], [4.457, 6.268, 5.443], [1.187, 1.89, 9.67], [2.652, 1.883, 1.712], [3.863, 8.72, 7.052], [5.857, 10.621, 7.975], [10.227, 8.474, 0.3], [10.368, 0.241, 6.062]], "Y": [[0.332, 9.264, 8.286], [9.168, 10.797, 2.898], [10.513, 5.118, 10.728], [1.54, 4.23, 4.005], [9.334, 3.747, 5.911], [3.571, 5.581, 1.328], [6.02, 7.982, 3.339], [8.506, 7.809, 6.16], [9.152, 1.503, 8.734], [2.235, 0.175, 4.812]]}}, "structure_relaxed_by_dft": {"cubic_cell_side_angstrom": 10.782, "positions_angstrom": {"Al": [[1.598, 9.856, 1.784], [6.561, 5.246, 1.258], [6.359, 4.488, 3.97], [5.492, 8.709, 0.601]], "O": [[4.785, 7.424, 1.567], [8.123, 8.855, 2.632], [0.431, 7.746, 10.052], [4.871, 3.048, 9.554], [6.706, 9.103, 5.115], [0.361, 0.529, 9.237], [4.637, 0.714, 8.542], [4.133, 7.1, 6.762], [10.478, 3.07, 4.072], [6.402, 4.991, 8.316], [7.949, 0.593, 4.498], [5.557, 3.194, 4.784], [9.245, 9.303, 10.022], [5.33, 0.412, 4.094], [3.162, 7.148, 10.053], [1.931, 5.064, 10.433], [9.106, 2.185, 2.071], [2.247, 9.493, 0.238], [1.866, 0.68, 2.536], [0.409, 4.965, 5.894], [3.603, 4.841, 5.364], [5.566, 9.849, 1.964], [5.395, 5.326, 10.724], [3.455, 9.512, 5.751], [3.842, 5.144, 8.582], [8.386, 3.359, 7.928], [4.195, 1.396, 1.818], [6.347, 0.543, 6.595], [2.534, 3.436, 2.181], [10.544, 7.54, 6.88], [10.649, 10.782, 4.438], [3.97, 7.243, 4.2], [1.068, 10.647, 6.6], [5.402, 4.811, 2.523], [10.775, 3.0, 9.699], [2.844, 2.437, 4.864], [2.006, 1.725, 0.248], [9.265, 7.029, 4.083], [1.71, 7.117, 5.311], [9.394, 9.981, 6.885], [2.078, 8.915, 3.234], [2.725, 8.925, 8.29], [10.213, 4.621, 2.043], [6.007, 6.01, 4.965], [4.604, 9.367, 10.101], [4.34, 2.827, 7.021], [8.423, 5.583, 6.756], [7.002, 8.29, 10.701], [8.101, 4.027, 3.843], [2.04, 6.199, 2.878], [10.67, 9.597, 1.426], [7.533, 3.854, 0.946], [7.158, 10.389, 8.915], [1.611, 6.178, 7.917], [8.091, 1.494, 10.542], [6.751, 1.425, 2.021], [7.42, 6.43, 2.254], [9.935, 1.709, 6.535], [5.29, 9.142, 7.611], [9.683, 7.219, 1.234], [2.404, 2.204, 8.601], [7.856, 7.941, 8.17], [8.802, 5.469, 9.504]], "Si": [[4.13, 3.216, 5.492], [2.551, 5.887, 9.183], [8.759, 7.341, 2.606], [7.756, 2.279, 1.062], [4.01, 2.191, 8.459], [8.027, 4.945, 8.211], [7.737, 8.887, 9.418], [0.82, 6.405, 6.501], [5.199, 4.625, 9.281], [5.435, 0.602, 2.462], [6.613, 10.743, 5.096], [2.351, 7.45, 3.866], [3.152, 8.781, 9.917], [9.423, 3.563, 2.935], [4.459, 6.249, 5.443], [1.177, 1.884, 9.644], [2.65, 1.893, 1.704], [3.863, 8.7, 7.04], [5.847, 10.603, 7.964], [10.218, 8.464, 0.299], [10.341, 0.228, 6.034]], "Y": [[0.329, 9.237, 8.255], [9.153, 0.002, 2.873], [10.484, 5.069, 10.702], [1.529, 4.224, 3.998], [9.315, 3.71, 5.909], [3.549, 5.574, 1.334], [6.005, 7.962, 3.338], [8.466, 7.775, 6.15], [9.108, 1.454, 8.701], [2.244, 0.18, 4.806]]}}, "run_times": ["melt and quench on the learned potential PET-MAD-S 1.6 (with VASP's single points, to correct its pressure), 6 runs (98 to 101 atoms): 3,099 to 5,211 s each on 4 vCPUs (AMD EPYC).", "r²SCAN+rVV10 relaxation in VASP, 6 runs (98 to 101 atoms): 195 to 1,342 s each on 16 vCPUs (AMD EPYC, Intel Xeon).", "r²SCAN response to a field in VASP, 4 runs (98 atoms): 583 to 1,963 s each on 16 vCPUs (AMD EPYC).", "r²SCAN+rVV10 force constants in VASP, 4 runs (98 atoms): 393 to 601 s each on 16 vCPUs (AMD EPYC, Intel Xeon).", "r²SCAN+rVV10 elastic constants in VASP, 5 runs (98 to 101 atoms): 497 to 1,407 s each on 16 vCPUs (AMD EPYC, Intel Xeon).", "HSE06 levels in VASP, 4 runs (98 atoms): 115 to 261 s each on 16 vCPUs (AMD EPYC, Intel Xeon).", "r²SCAN optical spectrum in VASP, 4 runs (98 atoms): 328 to 771 s each on 16 vCPUs (AMD EPYC, Intel Xeon).", "r²SCAN+rVV10 elastic constants in VASP, with no result: 593 s on 16 vCPUs (AMD EPYC)."]}